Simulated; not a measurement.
{"formula": "K2Mg(CO3)2", "space_group": "R-3m", "property": "relaxed structure and ground state", "method": {"name": "revPBE", "program": "dft", "in_general": "The crystal is relaxed with density functional theory in a plane-wave PAW code, using revPBE, a GGA functional, with spin. DFT starts from a learned potential's guess (PET-MAD or PET-OMat) where that lies near the starting structure, and from the starting structure too where the guess goes far. A few collinear magnetic orders are tried wherever a moment survives, and the relaxation keeps the starting symmetry unless such an order lowers it. All this is at 0 K, for perfectly ordered crystals, without zero-point energy, spin–orbit coupling, a Hubbard U or long-range dispersion forces."}, "structure": {"cell": {"a": 5.264, "c": 18.597}, "sites": [["K", "6c", 0, 0, 0.2151], ["Mg", "3a", 0, 0, 0], ["C", "6c", 0, 0, 0.4007], ["O", "18h", 0.1429, 0.8571, 0.5979]], "relaxed_in": "revPBE", "starting_structure": "a calculated one from the Materials Project", "before_relaxation": {"space_group": "R-3m", "cell": {"a": 5.16, "c": 17.102}, "sites": [["K", "6c", 0, 0, 0.2105], ["Mg", "3a", 0, 0, 0], ["C", "6c", 0, 0, 0.4041], ["O", "18h", 0.1446, 0.8554, 0.5947]]}}, "values": {"volume_Å3_per_atom": 13.52, "density_g_per_cm3": 2.48, "formation_energy_eV_per_atom": -1.77, "band_gap_eV": 4.18, "least_direct_gap_eV": 4.18, "magnetic_order": "none"}, "notes_on_the_results": {"notes": ["Relaxed K₂Mg(CO₃)₂: space group R-3m, 11 atoms in the primitive cell, 13.52 Å³ per atom, 2.48 g/cm³", "Neighbours: K has 9 O (6 at 2.80 and 3 at 3.23 Å) and 4 C (3 at 3.18 and 1 at 3.45 Å) [3 more O at 3.71 Å]. Mg has 6 O at 2.16 Å [MgO₆ octahedron]. C has 3 O at 1.30 Å and 4 K (3 at 3.18 and 1 at 3.45 Å). O has 1 C at 1.30 Å, 1 Mg at 2.16 Å and 3 K (2 at 2.80 and 1 at 3.23 Å). The shortest K–K distance is 3.53 Å and K–Mg 3.75 Å.", "The strongest bonds, judged by their lengths, form a three-dimensional network, which would be layers without the K–O bonds of 3.23 Å or more.", "Formation energy: −1.770 eV per atom, from bcc K (space group Im-3m), hcp Mg (space group P6_3/mmc), graphite (space group P6_3/mmc) and O₂ molecules.", "Magnetism: no moments survive from a start with parallel spins.", "Band gap (revPBE): 4.18 eV, direct, at Γ."]}, "run_times": {"this_calculation": ["revPBE single point, 2 runs (11 atoms): 5 s (245 k-points) and 7 s (108 k-points, spin-polarised) on 4 vCPUs (AMD EPYC).", "revPBE relaxation, 2 runs (11 atoms, 108 k-points): 4 s (2 steps) and 9 s (8 steps) on 4 vCPUs (AMD EPYC).", "revPBE single point with band energies, 2 runs (11 atoms, 108 k-points): 5 s (bands at 13 k-points) and 9 s (bands at 60 k-points) on 4 vCPUs (AMD EPYC).", "Together these used 2.6 vCPU-minutes."]}}